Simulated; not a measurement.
{"film": "NiSi2", "face": "NiSi₂(111)", "precursor": "Ni(CH2CHCH2)Cp", "co_reactants": ["SiH3CH3"], "abbreviations": {"CpH": "cyclopentadiene, C5H6", "Cp": "cyclopentadienyl, C5H5"}, "about": "A calculated cycle of thermal atomic layer deposition (ALD), in growth on one face of the film itself, so it says nothing of nucleation on another material. Its values are calculated, and use a measurement only where they say so. The precursor and the process may never have been tried, and volatility wasn't calculated. * marks an adsorbed species, (g) a gas and (s) a solid. Formulas show which atoms are joined, and no multiple bonds.", "caveat": "In rev-vdW-DF2's tests of this slab with Cl, CO and an adatom, a finer k-mesh than the energies' moved an energy of adsorption by up to 0.02 eV (2.5%), a wider cell (where the site was the same) by 0.009 eV (1.1%), and more held layers by 0.01 eV (1.2%), where the percentages are of those energies' mean size.", "series": ["Thermal ALD on NiSi₂(111) with SiH3CH3, in which the metal's precursor changes", "Thermal ALD on NiSi₂(111) from Ni(CH2CHCH2)Cp, in which the co-reactant changes", "Thermal ALD from Ni(CH2CHCH2)Cp and SiH3CH3, in which the film or its face changes"], "conditions": "Ni(CH2CHCH2)Cp at 10 Pa for 2 s, then SiH3CH3 at 100 Pa for 10 s, each followed by 5 s in vacuum.", "method": {"slab": "The slab was cut from the crystal at rev-vdW-DF2's lattice (a = 5.437 Å), and is 10.9 Å thick, with its lowest 50% of atoms held and Si outermost. In rev-vdW-DF2 it had the lowest surface energy of 18 endings of 9 low-index faces that aren't polar, each in its smallest cell, at chemical potentials midway between those of the film's equilibria with its two neighbouring solids.", "dft": "Plane-wave PAW DFT in our DFT code. Each adsorbed fragment and each step was calculated alone on a slab about 11 to 14 Å wide. Learned potentials proposed poses and paths, and rev-vdW-DF2 gave the structures and the adsorbates' harmonic vibrations. r²SCAN+rVV10, optB88-vdW and RPBE are single points on those. optB88-vdW is close kin to rev-vdW-DF2, so their agreement shows little. RPBE has no dispersion, and can leave a molecule unbound on those structures, which acts as a false barrier to its landing, so its kinetics means little for bulky precursors.", "network": "The steps were listed by rule: the loss of each ligand, the scissions of small fragments, chosen transfers of H and of ligands, and the ways to volatile products. A step outside that list may be faster. A metal complex or silane that any of our cycles doses is taken only in the pose in which it lands, even where a step makes it on the face. Some have a form that is lower by 0.2 to about 2 eV, so such a step can be far too slow. A larger ligand breaks down only by the one or two routes that a rough search with the learned potential PET-MAD found easiest, and takes H in one order. That choice matters: for one Ru precursor, adding other cycles' carbon fragments cut the growth 7 to 600 times, and the precursor's own deposition thousands of times.", "rates": "Harmonic transition-state theory, on the adsorbates' own modes less a saddle's lowest, with those under 50 cm⁻¹ raised to that, and ideal gases with their full entropy. There's no tunnelling, and equivalent paths count once. Diffusion and a molecule's landing in its adsorbed state are assumed to have no barrier. An atom joins or leaves a solid, with no barrier, as a bare adatom. On a flat face a lone one usually lies well above the solid, so the last ligand may leave more easily at a real step or island. A metal atom can also do so with one of the face's O, as at a kink, and in a further run with one halogen. Either can give etching, which may or may not be real. Where DFT's layers of a compound film's own elements, or of Al or Zn, gather into islands, atoms also pass straight between those and the solids, which can speed etching as well as growth, though a step's values are a lone adatom's. Other atoms first have to leave theirs.", "simulation": "Our own mean-field rate equations, with 15 sites a nm² and nothing fitted to measurements, ran from the clean face for up to 100 cycles. Residues can go on building up for thousands, so even a growth that isn't marked as still changing may later fall, or stop. By-products never return, one with a metal, Si or B but no C or H leaves no faster than its vapour pressure in that functional allows (where it isn't also a reactant, and the calculated solids and 100 Pa of O2 can make it up; RPBE's is often many powers of ten above the others', and can give false etching), and the face keeps its structure. In a cycle, residues stay on top and block the face, and a solid that their chemical potentials favour is only noted. The precursor was also run by itself, on the steps that all its cycles on this face share, and once more with its metal's carbides, nitrides, oxides and phosphides free to grow and one atomic layer of the film within reach. Any carbon of its own can also become graphite, with no barrier, in a third such run, and in no other. In those three its own O, and its N except on a nitride, are crowded as its other fragments are. No other solid has a surface of its own, so the model can miss the growth of an oxide that ends a real window. The cycles ended sooner only where they repeated exactly, or were very slow to integrate. Any others are marked as still changing if their deposit varied by over 5% plus 0.005 atoms a nm² in the last 30, unless they swing. A swing's mean can depend on the time steps. The metal and each calculated compound of the film's two elements can grow, with no barrier to nucleation or to mixing, though a bare metal atom reaches a compound only through its pure solid, and one atomic layer of the earlier film can react in each cycle, or in the whole of a reactant's run by itself. Many windows rest on that depth. Si or B that nothing takes up stays adsorbed, so its dose limits itself by assumption. Bare foreign adatoms that are under 1e-20 a site name no solid, unless the face also holds islands of them, or bare carbon chains.", "crowding": "A fragment's binding weakens as in DFT's layers of it, or of one with the same two or more atoms other than H, and steeply beyond the densest, which a small cell can make too sharp for a large ligand. Any other, and NH3, is raised by the layer's spreading pressure times its van der Waals footprint, and if it's volatile by at most its binding. Any attraction in DFT's layers is left out, unless single atoms gather into islands. A gas with a calculated vapour pressure counts as volatile above 1e-4 Pa, a sharp switch that can itself start or stop the growth. Only this cycle's own layers lend their curves, so another cycle on this face may crowd the same fragment differently. A molecule that may lie on top of the layer takes almost no room, so one that evaporates slowly can pile up past a layer. A metal complex's saddle is raised as its reactants are, and any other by the mean of its two sides. There are no hydrogen bonds between unlike species, so NH3 and H2O are hindered too much. In 5678 of our rev-vdW-DF2 calculations of a fragment or a saddle in a layer of another, made after this rule was chosen, the mean rise was 0.52 eV, and 0.80 eV by this rule, whose mean error was 0.50 eV (77% of the rises' mean size). 40% of those layers were of O, CO, Cl or F, and 75% on pure metals. A full layer can jam, since a step's products need their whole size in it, which can give a false lack of growth. Growth can be very sensitive to those sizes: making one residue 7% smaller cut one cycle's a hundredfold, and giving fragments that differ only in H their own sizes, in place of one, moved some onsets by over 200 K, in several functionals alike. The model also assumes that H crowds only H, that bare metal atoms crowd only each other, that a co-reactant's own O, N, halogen, Si, B, Al or Zn species crowd only each other (but for O beside a halide or oxide precursor), and that all the rest crowd each other. In DFT's layers those groups do crowd each other. The assumption stands in for a real layer's defects and for reactions on top of it, so the groups' amounts can add up to more than a real face holds. One further run has a single group. Where a layer was calculated in two cells, and its lone fragment binds more strongly in the wider one than in the narrower, that gain is left out, as is any smaller repulsion."}, "checks_against_measurements": ["This model missed our pass mark against published processes (70% of each outcome right, and temperatures within 50 K, better than guessing their median and 75% in order). So did an earlier version, whose cases guided its changes. It ran at its own doses, on flat faces, and is fitted to no case, but wasn't built blind to any. Growth counted, self-limited or not, at any temperature that the paper tried, unless one foreign solid stayed favoured. The figures are rev-vdW-DF2's. Its new cases are too few for a pass. Of 6 processes that grew the metal, it grew it in 3, but all of those are just old cases with one more dose. In 6 that grew an oxide or a nitride, it grew no metal, but nothing else either. For 7 precursors, its temperatures of decomposition were a mean 219 K from the published ones (42% of the absolute temperature; +162 K with its sign), or 120 K (23%; +40 K) if their carbon can become graphite, against 85 K for guessing their median. Many of the published ones are only upper bounds, and one is disputed. On the old cases, which are no test of the changes, it grew the metal in 19 of the 24 that did (RPBE in 4, and rev-vdW-DF2 in 2 if every adsorbate crowds every other), and wrongly in 3 of the 11 that didn't. It was off by 78 K (16%; +58 K) in 18 lowest reported temperatures of growth, against 47 K for guessing, and by 267 K (50%; +255 K) in 8 of decomposition, or 126 K (24%; +37 K) with graphite, against 86 K. Temperatures outside 50 to 650 °C count as those ends, and without graphite 9 of the 15 precursors didn't decompose below 650 °C. Most of the processes that grew the metal burn the ligands of Ru, Rh or Ir, and none confirms the model's growth from a chloride, or of a silicide or an aluminide.", "Against the tabulated enthalpies of 26 whole reactions of 12 precursors (halides, carbonyls and RuO₄), for each molecule of precursor, the mean absolute error was 1.57 eV (47% of the mean size) in rev-vdW-DF2, 1.59 (47%) in r²SCAN+rVV10, 1.94 (57%) in optB88-vdW and 1.76 (52%) in RPBE. Every one was too far uphill in every method, so the methods' spread doesn't show this error. VASP repeated three of them in all but RPBE, and was a further 0.05 to 0.36 eV uphill (2% to 13% of the error). In rev-vdW-DF2, 93 differences between them of over 0.3 eV (5.1 on average) were 15% off, and 95% had the right sign. So rev-vdW-DF2 missed our pass mark (0.5 eV and 15%). For 3 that burn two precursors' ligands, the mean absolute error was 5.53 eV (8.9% of the mean size) in rev-vdW-DF2, 4.46 (7.1%) in r²SCAN+rVV10, 5.67 (9.1%) in optB88-vdW and 4.88 (7.8%) in RPBE. So rev-vdW-DF2 missed our pass mark (the same).", "Against 15 barriers of small molecules on Ru, Rh, Ir and NiAl, derived from measurements (three are those of functionals that match molecular beams, one of them RPBE), the mean absolute error was 0.41 eV (46% of the mean size) in rev-vdW-DF2, 0.50 (55%) in r²SCAN+rVV10, 0.35 (39%) in optB88-vdW and 0.16 (18%) in RPBE. On average rev-vdW-DF2 put the 7 from the gas 0.56 eV (77%) too low, the 5 splittings on the surface 0.29 eV (31%) too low and the 3 recombinations 0.28 eV (22%) too high. In rev-vdW-DF2, 29 differences between them of over 0.2 eV (0.87 on average) were 58% off, and 86% had the right sign. So rev-vdW-DF2 missed our pass mark (0.2 eV and 25%, with differences under 50% off and 85% right in sign). RPBE met it. Trends between faces are barely tested. No measured case had a halogen, a precursor or a large ligand, or was on Mo or a silicide.", "Against 9 binding energies of H, O and small molecules on Ru, Rh and Ir, derived from measurements, the mean absolute error was 0.33 eV (29% of the mean size) in rev-vdW-DF2, 0.49 (43%) in r²SCAN+rVV10, 0.33 (29%) in optB88-vdW and 0.29 (25%) in RPBE. In rev-vdW-DF2, all of them were too strong. RPBE's error is mostly that of NH₃ and two alkanes, which it binds too weakly or not at all. In rev-vdW-DF2, 7 differences between them of over 0.2 eV (0.61 on average) were 25% off, and 100% had the right sign. So rev-vdW-DF2 missed our pass mark (0.2 eV and 25%, with differences under 50% off and 85% right in sign). Trends between faces are barely tested. No measured case had a halogen, a precursor or a large ligand, or was on Mo or a compound."], "this_network": {"fragments": 68, "steps": {"with a saddle": 96, "with no saddle on their lowest proposed path": 4, "with an estimated top": 3}, "layers": 13}, "how_steps_are_given": "Each functional's list is the reaction energy and the barrier (electronic, in eV), and log10 of the rate constant per second at 200, 300 and 400 °C. All are for the bare face, and count from reactants that lie apart, so crowding changes them. A rate is the constant times each reactant's coverage, and a landing's is for one site at its dose's pressure. The bonds and the prefactor are rev-vdW-DF2's, and the prefactor goes with the electronic barrier at 300 °C. The lists of fastest steps rank only scissions, chosen transfers and desorption, and not additions or most other reverse steps, which may be faster.", "cycle": {"simulation": "rev-vdW-DF2's at 325 °C", "outcome": "self-limited growth, off the film's composition, with solid C favoured", "its last cycle's balance for each Ni atom, to two figures, without traces but with side reactions, which an endless supply of gas can make huge": "Ni(CH2CHCH2)Cp(g) + SiH3CH3(g) → 0.024 NiSi2(s) + 0.97 NiSi(s) + CpH(g) + 0.77 CH3CHCH2(g) + 0.23 CH2CCH2(g) + 0.055 C2H4(g) + 0.82 H2(g) + 0.91 CH3(g)", "route": "One closed route along that cycle's net flows, for one unit of NiSi. Others run beside it, so its net reaction needn't be the balance.", "net": {"reaction": "Ni(CH2CHCH2)Cp(g) + SiH3CH3(g) → NiSi(s) + CpH(g) + CH3CHCH2(g) + 1/2 H2(g) + CH3(g)", "electronic energy, and free energy at 200, 300 and 400 °C with each gas at 1 bar, in eV": {"rev-vdW-DF2": [0.03, -1.01, -1.22, -1.43], "r²SCAN+rVV10": [-0.04, -1.07, -1.29, -1.5], "optB88-vdW": [0.11, -0.93, -1.14, -1.35], "RPBE": [0.02, -1.02, -1.23, -1.44]}, "agreement": "The functionals agree on the sign at 300 °C, where they differ by up to 0.15 eV, or 12% of its mean size.", "by_other_methods": {"about": "Enthalpy at 298 K, partly from measurement. The gases and the solid's free atoms are in each method, in Gaussians, with rev-vdW-DF2's vibrations. The atoms condense by their elements' measured enthalpies of sublimation (CRC Handbook, 2000), and a compound forms from its elements in rev-vdW-DF2. It has no spin–orbit coupling, whose lowering of a heavy atom would put deposition further downhill. No rate or simulation uses it. Against the tabulated enthalpies of 12 reductions of gaseous halides and oxides by H₂, the mean absolute error was 0.46 eV (20% of the mean size) in ωB97M-V, 0.55 (23%) in ωB97M(2) and 0.35 (15%) in CCSD(T). So ωB97M-V missed our pass mark (0.5 eV and 15%). On the 26 reactions by which the slabs' methods were checked, the mean absolute error was 0.72 eV (21% of the mean size) in ωB97M-V, 0.85 (25%) in ωB97M(2) and 0.32 (9.4%) in CCSD(T). On the 3 that burn ligands, the mean absolute error was 1.68 eV (2.7% of the mean size) in ωB97M-V, 1.68 (2.7%) in ωB97M(2) and 0.32 (2.1%) in CCSD(T) (on the 1 that gave a value). No scored case had Rh or Ir. The double hybrid ωB97M(2) can break down on Ni and Co complexes: it gives 4.0 eV for Ni(CO)4 → Ni + 4 CO, over twice CCSD(T)'s 1.9. No scored case had Co.", "enthalpy_at_25_°C_eV": {"CCSD(T)": 0.3, "ωB97M-V": -0.6, "ωB97M(2)": 1.38}}}, "doses": [{"dose": "Ni(CH2CHCH2)Cp", "sum": "NiSi(s) + Ni(CH2CHCH2)Cp(g) + CH3* → Ni2Si(s) + cyclo[CCHCHCHCH]* + CH3CHCH2(g) + CH3(g)", "steps": [{"step": "Ni(CH2CHCH2)Cp(g) → Ni(CH2CHCH2)(Cp)*", "rev-vdW-DF2": [-1.72, 0.0, 3.8, 3.8, 3.7], "r²SCAN+rVV10": [-1.94, 0.0, 3.8, 3.8, 3.7], "optB88-vdW": [-1.84, 0.0, 3.8, 3.8, 3.7], "RPBE": [-0.45, 0.0, 2.7, 2.0, 1.6]}, {"step": "Ni(CH2CHCH2)(Cp)* → Ni(Cp)* + CH2CHCH2*", "note": "Its top is the highest of several saddles.", "rev-vdW-DF2": [-1.27, 0.31, 10.8, 11.3, 11.7], "r²SCAN+rVV10": [-1.28, 0.43, 9.5, 10.3, 10.8], "optB88-vdW": [-1.19, 0.25, 11.4, 11.8, 12.2], "RPBE": [-1.08, 0.27, 11.2, 11.7, 12.1], "bonds_at_the_saddle": "Ni–C 2.82 Å", "log10_prefactor": 14.0}, {"step": "Ni(Cp)* → Ni* + (Cp)*", "rev-vdW-DF2": [0.28, 0.51, 7.8, 8.8, 9.4], "r²SCAN+rVV10": [0.31, 0.62, 6.7, 7.8, 8.6], "optB88-vdW": [0.23, 0.49, 8.0, 8.9, 9.5], "RPBE": [0.17, 0.51, 7.9, 8.8, 9.4], "bonds_at_the_saddle": "Ni–C 2.39 Å", "log10_prefactor": 13.2}, {"step": "(Cp)* → cyclo[CCHCHCHCH]* + H*", "rev-vdW-DF2": [0.08, 1.33, -0.6, 1.6, 3.2], "r²SCAN+rVV10": [-0.07, 1.25, 0.2, 2.3, 3.7], "optB88-vdW": [0.13, 1.44, -1.8, 0.6, 2.3], "RPBE": [0.25, 1.5, -2.4, 0.1, 1.9], "bonds_at_the_saddle": "C–H 1.75 Å", "log10_prefactor": 13.3}, {"step": "CH2CHCH2* + H* → CH3CHCH2*", "rev-vdW-DF2": [-0.15, 0.72, 6.9, 8.2, 9.1], "r²SCAN+rVV10": [-0.06, 0.79, 6.1, 7.6, 8.6], "optB88-vdW": [-0.13, 0.76, 6.4, 7.8, 8.8], "RPBE": [-0.24, 0.59, 8.2, 9.3, 10.0], "bonds_at_the_saddle": "C–H 1.38 Å", "log10_prefactor": 14.5}, {"step": "CH3CHCH2* → CH3CHCH2(g)", "rev-vdW-DF2": [1.07, 1.07, 7.2, 9.0, 10.3], "r²SCAN+rVV10": [1.23, 1.23, 5.4, 7.6, 9.1], "optB88-vdW": [1.1, 1.1, 6.8, 8.7, 10.1], "RPBE": [0.33, 0.33, 13.0, 13.1, 13.1], "log10_prefactor": 18.4}, {"step": "CH3* → CH3(g)", "rev-vdW-DF2": [2.7, 2.7, -11.1, -6.4, -3.1], "r²SCAN+rVV10": [2.71, 2.71, -11.1, -6.4, -3.1], "optB88-vdW": [2.69, 2.69, -10.9, -6.2, -2.9], "RPBE": [2.29, 2.29, -6.7, -2.7, 0.0], "log10_prefactor": 17.4}, {"step": "Ni* → Ni(s)", "reaction_energy_eV": {"rev-vdW-DF2": 0.28, "r²SCAN+rVV10": 0.28, "optB88-vdW": 0.23, "RPBE": 0.4}}, {"step": "2 NiSi(s) → Ni2Si(s) + Si*", "times": "1/2", "reaction_energy_eV": {"rev-vdW-DF2": 0.47, "r²SCAN+rVV10": 0.53, "optB88-vdW": 0.39, "RPBE": 0.33}}, {"step": "1/2 Ni(s) + Si* → 1/2 NiSi2(s)", "times": "2", "reaction_energy_eV": {"rev-vdW-DF2": -0.59, "r²SCAN+rVV10": -0.73, "optB88-vdW": -0.47, "RPBE": -0.49}}, {"step": "2/3 NiSi2(s) → 1/3 Ni2Si(s) + Si*", "times": "3/2", "reaction_energy_eV": {"rev-vdW-DF2": 0.22, "r²SCAN+rVV10": 0.38, "optB88-vdW": 0.13, "RPBE": 0.14}}]}, {"dose": "SiH3CH3", "sum": "Ni2Si(s) + cyclo[CCHCHCHCH]* + SiH3CH3(g) → 2 NiSi(s) + CpH(g) + 1/2 H2(g) + CH3*", "steps": [{"step": "SiH3CH3(g) → SiH3CH3*", "rev-vdW-DF2": [-0.28, 0.0, 5.1, 5.0, 5.0], "r²SCAN+rVV10": [-0.28, 0.0, 5.1, 5.0, 5.0], "optB88-vdW": [-0.35, 0.0, 5.1, 5.0, 5.0], "RPBE": [0.14, 0.14, 1.3, 1.8, 2.2]}, {"step": "SiH3CH3* → SiH2CH3* + H*", "rev-vdW-DF2": [-0.75, 0.73, 4.8, 6.0, 6.9], "r²SCAN+rVV10": [-0.98, 0.67, 5.4, 6.5, 7.3], "optB88-vdW": [-0.73, 0.81, 3.9, 5.3, 6.3], "RPBE": [-0.61, 0.88, 3.2, 4.7, 5.8], "bonds_at_the_saddle": "Si–H 1.76 Å", "log10_prefactor": 12.5}, {"step": "SiH2CH3* → SiHCH3* + H*", "rev-vdW-DF2": [0.07, 0.76, 4.4, 5.8, 6.7], "r²SCAN+rVV10": [-0.02, 0.85, 3.5, 5.0, 6.1], "optB88-vdW": [0.15, 0.86, 3.4, 4.9, 6.0], "RPBE": [0.12, 0.85, 3.5, 5.0, 6.1], "bonds_at_the_saddle": "Si–H 1.58 Å", "log10_prefactor": 12.5}, {"step": "SiHCH3* → SiCH3* + H*", "rev-vdW-DF2": [-0.04, 0.41, 9.1, 9.8, 10.2], "r²SCAN+rVV10": [-0.09, 0.44, 8.8, 9.5, 10.0], "optB88-vdW": [-0.06, 0.43, 8.9, 9.6, 10.1], "RPBE": [-0.14, 0.37, 9.6, 10.2, 10.6], "bonds_at_the_saddle": "Si–H 2.05 Å", "log10_prefactor": 13.4}, {"step": "cyclo[CCHCHCHCH]* + H* → (Cp)*", "rev-vdW-DF2": [-0.08, 1.25, 0.3, 2.6, 4.2], "r²SCAN+rVV10": [0.07, 1.33, -0.5, 1.9, 3.6], "optB88-vdW": [-0.13, 1.31, -0.4, 2.0, 3.7], "RPBE": [-0.25, 1.25, 0.3, 2.5, 4.2], "bonds_at_the_saddle": "C–H 1.75 Å", "log10_prefactor": 13.6}, {"step": "(Cp)* + H* → CpH*", "rev-vdW-DF2": [-0.36, 0.89, 3.7, 5.2, 6.3], "r²SCAN+rVV10": [-0.34, 0.99, 2.6, 4.3, 5.6], "optB88-vdW": [-0.31, 0.96, 2.9, 4.6, 5.8], "RPBE": [-0.25, 0.92, 3.3, 4.9, 6.1], "bonds_at_the_saddle": "C–H 1.33 Å", "log10_prefactor": 13.0}, {"step": "CpH* → CpH(g)", "rev-vdW-DF2": [1.46, 1.46, 3.5, 6.1, 7.8], "r²SCAN+rVV10": [1.65, 1.65, 1.5, 4.4, 6.4], "optB88-vdW": [1.48, 1.48, 3.3, 5.9, 7.7], "RPBE": [0.45, 0.45, 13.0, 13.1, 13.1], "log10_prefactor": 18.9}, {"step": "SiCH3* → CH3* + Si*", "rev-vdW-DF2": [-0.48, 0.99, 2.5, 4.3, 5.5], "r²SCAN+rVV10": [-0.48, 1.12, 1.2, 3.2, 4.6], "optB88-vdW": [-0.52, 1.01, 2.3, 4.1, 5.4], "RPBE": [-0.39, 1.1, 1.3, 3.3, 4.7], "bonds_at_the_saddle": "C–Si 2.22 Å", "log10_prefactor": 13.0}, {"step": "Ni2Si(s) + Si* → 2 NiSi(s)", "reaction_energy_eV": {"rev-vdW-DF2": -0.47, "r²SCAN+rVV10": -0.53, "optB88-vdW": -0.39, "RPBE": -0.33}}, {"step": "2 H* → H2*", "times": "1/2", "rev-vdW-DF2": [0.52, 1.32, 0.0, 2.3, 3.9], "r²SCAN+rVV10": [0.79, 1.58, -2.8, 0.0, 1.9], "optB88-vdW": [0.54, 1.36, -0.5, 1.9, 3.5], "RPBE": [0.45, 1.36, -0.5, 1.9, 3.5], "bonds_at_the_saddle": "H–H 1.08 Å", "log10_prefactor": 13.9}, {"step": "H2* → H2(g)", "times": "1/2", "rev-vdW-DF2": [0.05, 0.05, 11.3, 11.2, 11.1], "r²SCAN+rVV10": [0.04, 0.04, 11.4, 11.3, 11.2], "optB88-vdW": [0.06, 0.06, 11.1, 11.1, 11.0], "RPBE": [-0.02, 0.0, 12.0, 11.8, 11.6], "log10_prefactor": 11.6}]}]}, "competing_reactions": {"fastest_steps_of_each_reactant_and_ligand": {"Ni(CH2CHCH2)(Cp)*": [{"step": "Ni(CH2CHCH2)(Cp)* → Ni(Cp)* + CH2CHCH2*", "values": "as above"}, {"step": "Ni(CH2CHCH2)(Cp)* → Ni(CH2CHCH2)* + (Cp)*", "note": "Its top is the highest of several saddles.", "rev-vdW-DF2": [-1.26, 0.43, 8.6, 9.4, 10.0], "r²SCAN+rVV10": [-1.28, 0.59, 7.0, 8.1, 8.8], "optB88-vdW": [-1.2, 0.4, 9.0, 9.7, 10.2], "RPBE": [-1.2, 0.46, 8.3, 9.2, 9.8], "bonds_at_the_saddle": "Ni–C 2.10 Å", "log10_prefactor": 13.2}, {"step": "Ni(CH2CHCH2)(Cp)* → Ni(cyclo[CCHCHCHCH])(CH2CHCH2)* + H*", "note": "Its top is the highest of several saddles.", "rev-vdW-DF2": [-0.63, 0.99, 5.2, 6.7, 7.8], "r²SCAN+rVV10": [-0.89, 1.1, 3.9, 5.7, 6.9], "optB88-vdW": [-0.61, 1.02, 4.8, 6.4, 7.5], "RPBE": [-0.27, 1.18, 3.1, 5.0, 6.3], "bonds_at_the_saddle": "C–H 1.65 Å", "log10_prefactor": 15.4}, {"step": "Ni(CH2CHCH2)(Cp)* → Ni(CH2CHCH2)Cp(g)", "rev-vdW-DF2": [1.72, 1.72, 0.6, 3.6, 5.7], "r²SCAN+rVV10": [1.94, 1.94, -1.7, 1.7, 4.1], "optB88-vdW": [1.84, 1.84, -0.7, 2.6, 4.8], "RPBE": [0.45, 0.45, 13.0, 13.1, 13.1], "log10_prefactor": 18.7}], "SiH3CH3*": [{"step": "SiH3CH3* → SiH3CH3(g)", "rev-vdW-DF2": [0.28, 0.28, 12.3, 12.6, 12.8], "r²SCAN+rVV10": [0.28, 0.28, 12.3, 12.6, 12.8], "optB88-vdW": [0.35, 0.35, 11.6, 12.0, 12.3], "RPBE": [-0.14, 0.0, 13.0, 13.1, 13.1], "log10_prefactor": 15.1}, {"step": "SiH3CH3* → SiH2CH3* + H*", "values": "as above"}, {"step": "SiH3CH3* → SiH3* + CH3*", "rev-vdW-DF2": [-0.86, 1.59, -5.0, -2.1, 0.0], "r²SCAN+rVV10": [-1.09, 1.58, -4.8, -2.0, 0.0], "optB88-vdW": [-0.84, 1.68, -5.9, -2.8, -0.7], "RPBE": [-0.67, 1.82, -7.4, -4.1, -1.8], "bonds_at_the_saddle": "C–Si 2.27 Å", "log10_prefactor": 11.9}], "CH2CHCH2*": [{"step": "CH2CHCH2* → CH2CCH2* + H*", "rev-vdW-DF2": [0.18, 1.29, 1.3, 3.5, 5.0], "r²SCAN+rVV10": [0.05, 1.21, 2.2, 4.2, 5.6], "optB88-vdW": [0.23, 1.4, 0.1, 2.5, 4.2], "RPBE": [0.29, 1.42, 0.0, 2.4, 4.1], "bonds_at_the_saddle": "C–H 1.73 Å", "log10_prefactor": 14.8}, {"step": "CH2CHCH2* → CH2CHCH* + H*", "rev-vdW-DF2": [0.25, 1.54, -0.6, 2.0, 3.8], "r²SCAN+rVV10": [0.1, 1.57, -0.9, 1.8, 3.6], "optB88-vdW": [0.21, 1.61, -1.3, 1.4, 3.4], "RPBE": [0.17, 1.52, -0.4, 2.2, 4.0], "bonds_at_the_saddle": "C–H 1.41 Å", "log10_prefactor": 15.5}, {"step": "CH2CHCH2* → CH2CH* + CH2*", "rev-vdW-DF2": [0.81, 1.84, -5.0, -1.7, 0.7], "r²SCAN+rVV10": [0.8, 1.83, -4.9, -1.6, 0.8], "optB88-vdW": [0.77, 1.86, -5.1, -1.8, 0.6], "RPBE": [0.71, 1.95, -6.0, -2.5, 0.0], "bonds_at_the_saddle": "C–C 2.54 Å", "log10_prefactor": 14.6}], "(Cp)*": [{"step": "(Cp)* → cyclo[CCHCHCHCH]* + H*", "values": "as above"}, {"step": "(Cp)* → CHCHCHCHCH*", "rev-vdW-DF2": [0.44, 1.66, -4.8, -1.9, 0.2], "r²SCAN+rVV10": [0.29, 1.63, -4.4, -1.5, 0.5], "optB88-vdW": [0.39, 1.69, -5.1, -2.1, 0.0], "RPBE": [0.52, 1.88, -7.1, -3.8, -1.4], "bonds_at_the_saddle": "C–C 2.45 Å", "log10_prefactor": 12.8}]}, "the_precursor_alone": {"about": "One dose and purge of the precursor on the clean face at 400 °C, in rev-vdW-DF2's simulation.", "gases_given_off_less_taken_up_per_nm2": {"Ni(CH2CHCH2)Cp(g)": -6.8, "CH3CHCH2(g)": 4.4, "CH2CCH2(g)": 2.3, "CpH(g)": 2.1}, "left_on_each_nm2": {"cyclo[CCHCHCHCH]*": 3.8, "cyclo[CH(Si)CHCHCHCH]*": 0.92, "CHCHCH*": 0.14}, "one_of_its_routes": "1/3 NiSi2(s) + Ni(CH2CHCH2)Cp(g) → 2/3 Ni2Si(s) + cyclo[CCHCHCHCH]* + CH3CHCH2(g)", "steps": [{"step": "Ni(CH2CHCH2)Cp(g) → Ni(CH2CHCH2)(Cp)*", "values": "as above"}, {"step": "Ni(CH2CHCH2)(Cp)* → Ni(Cp)* + CH2CHCH2*", "values": "as above"}, {"step": "Ni(Cp)* → Ni* + (Cp)*", "values": "as above"}, {"step": "(Cp)* → cyclo[CCHCHCHCH]* + H*", "values": "as above"}, {"step": "CH2CHCH2* + H* → CH3CHCH2*", "values": "as above"}, {"step": "CH3CHCH2* → CH3CHCH2(g)", "values": "as above"}, {"step": "Ni* → Ni(s)", "values": "as above"}, {"step": "2/3 NiSi2(s) → 1/3 Ni2Si(s) + Si*", "times": "2", "values": "as above"}, {"step": "1/2 Ni(s) + Si* → 1/2 NiSi2(s)", "times": "2", "values": "as above"}]}, "by_thermodynamics": {"about": "Each reactant's most favourable overall reaction by itself or with the film, whatever its rate, among the calculated solids and this network's gases, by rev-vdW-DF2's free energy at 300 °C.", "Ni(CH2CHCH2)Cp": {"reaction": "9 NiSi2(s) + Ni(CH2CHCH2)Cp(g) → 10 NiSi(s) + 8 SiC(s) + 5 H2(g)", "electronic energy, and free energy at 200, 300 and 400 °C with each gas at 1 bar, in eV": {"rev-vdW-DF2": [-7.08, -9.55, -9.84, -10.15], "r²SCAN+rVV10": [-6.74, -9.21, -9.51, -9.82], "optB88-vdW": [-7.92, -10.39, -10.69, -10.99], "RPBE": [-3.96, -6.43, -6.72, -7.03]}, "agreement": "The functionals agree on the sign at 300 °C, where they differ by up to 3.97 eV, or 43% of its mean size."}, "SiH3CH3": {"reaction": "SiH3CH3(g) → SiC(s) + 3 H2(g)", "electronic energy, and free energy at 200, 300 and 400 °C with each gas at 1 bar, in eV": {"rev-vdW-DF2": [-0.01, -1.2, -1.38, -1.57], "r²SCAN+rVV10": [0.08, -1.11, -1.29, -1.48], "optB88-vdW": [0.03, -1.17, -1.35, -1.53], "RPBE": [0.6, -0.59, -0.77, -0.96]}, "agreement": "The functionals agree on the sign at 300 °C, where they differ by up to 0.61 eV, or 51% of its mean size."}}, "decomposition_in_the_gas": {"method": "Single points in Gaussian bases in our DFT code, on PBE0-D3(BJ) structures, for the single steps that a search with the learned potential OrbMol-v2 found likeliest. Saddles have transition-state theory's rates, and bonds that break without one a ceiling, from rejoining at every collision. The rates are for 10 Pa of the vapour in 100 Pa of N2, and are forward ones alone, so less is lost where the products rejoin. Surfaces, chains and routes of several steps aren't counted, and can be far faster. Against 5 measured rates of silanes' and aluminium alkyls' eliminations at high pressure, the rates were off by a mean factor of 18.1 in ωB97M-V, 19.8 in PBE0-D3(BJ) and 86.0 in r²SCAN-D4. As free-energy barriers, in ωB97M-V, 8 differences between them of over 0.2 eV (0.68 on average) were 29% off, and 100% had the right sign. So ωB97M-V missed our pass mark (tenfold, with differences under 50% off and 85% right in sign). No transition metal's rate was checked, nor the slowing at low pressure. These rates aren't in the simulation.", "Ni(CH2CHCH2)Cp": {"fastest_at_400_°C": "Ni(CH2CHCH2)Cp → NiHCp + CH2CCH2", "doubts": ["Some of these results are doubtful; see the notes after them."], "log10 of a ceiling on the calculated channels' forward rate per second at 200, 300 and 400 °C": {"ωB97M-V": [-7.3, -2.6, 0.7], "PBE0-D3(BJ)": [-8.6, -3.6, -0.2], "r²SCAN-D4": [-12.4, -6.8, -2.9], "ωB97M(2)": [-23.1, -15.6, -10.4], "CCSD(T)": [-15.0, -8.9, -4.7]}, "notes_on_the_results": {"doubts": ["The fastest channel, Ni(CH2CHCH2)Cp → NiHCp + CH2CCH2, needs a change of spin, so its real rate may be lower by many powers of ten.", "ωB97M-V's energy of Ni(CH2CHCH2)Cp → NiHCp + CH2CCH2 is 70 kJ/mol below CCSD(T)'s 337 (both electronic), so the main value is unsure.", "The energy of Ni(CH2CHCH2)Cp → NiHCp + CH2CCH2 by ωB97M(2) lies 97 kJ/mol outside the other functionals' 267 to 313 (all electronic). Either side may be wrong."]}}, "SiH3CH3": {"fastest_at_400_°C": "SiH3CH3 → SiHCH3 + H2", "doubts": ["This molecule is one of the check's. At 915 °C and high pressure, ωB97M-V's rate for single molecules is 1.8 times too slow."], "log10 of the calculated channels' forward rate per second at 200, 300 and 400 °C": {"ωB97M-V": [-14.1, -9.2, -5.7], "PBE0-D3(BJ)": [-12.9, -8.2, -4.9], "r²SCAN-D4": [-12.6, -7.9, -4.7], "ωB97M(2)": [-15.1, -10.0, -6.4], "CCSD(T)": [-14.6, -9.5, -6.0]}}}}, "simulated_growth": {"about": "Simulated every 25 °C. Growth is the metal's atoms a nm² in the last cycle, and counts from 0.15. It's unlimited, as in chemical vapour deposition, if it's over 30 or if a dose of the precursor by itself still deposits over a quarter as much after 200 to 1,900 s of it, on the shared steps, which lack any traps or routes that this cycle's add. That deposit may then still be changing, by tenfold or more. What one reactant deposits otherwise is named at about that share, and etching is a net loss of the metal. Such rates assume an endless supply of gas. Self-limited growth needn't be saturated, since the cycle may clear the residues that stop a reactant by itself. A window is where growth is self-limited, the metal's share of the deposit is within 9 at.% of the film's, the precursor doesn't go on depositing with its residues, and no foreign solid is named. One is named only if it's favoured at the end of every dose (in unlimited growth, of the precursor's), among the elements and the incomplete set of compounds, nearly all binary, that were calculated. The face also has to hold over one atom a nm² of each of its foreign elements, even if only in whole ligands, so a solid may be favoured within a window too. Of several, the one that gains most for each of its atoms is named, though another may be more stable. All four functionals put every checked deposition from a halide, a carbonyl or RuO4 too far uphill, by about half of its enthalpy's mean size, so a lack of growth, or etching, may be false even where they agree.", "doubt": "Any metal from the precursor by itself grows at this compound face's rates, though it would soon cover the face, so such growth may be false. The precursor's carbon has no sink in the model's main runs, so any that stays shuts the face, and limits the growth by assumption. A lack of deposition by the precursor alone, or a window's upper end, is therefore no sign that it's stable. In the other limit, if its carbon can also become graphite with no barrier, which may be too easy, the precursor alone first goes on depositing at 550 °C in rev-vdW-DF2. Only bare C atoms and chains become graphite, so any other fragments can jam the face, and delay that by over 100 K. Near or below the simulated amounts of CH3*, DFT's layers rebuild the face or react, so their saturation is unsure, and a real face may go on reacting.", "rev-vdW-DF2": {"outcomes": {"50 to 125 °C": "no growth of NiSi2", "150 to 225 °C": "no growth of NiSi2, with solid C favoured", "250 to 400 °C": "self-limited growth, off the film's composition, with solid C favoured", "425 to 500 °C": "self-limited growth, with solid C favoured; a dose converts or removes nearly all of the main solid within reach, so the amounts may depend on that assumed depth", "525 to 600 °C": "self-limited growth, with solid C favoured", "625 °C": "self-limited growth, with solid C favoured; a dose converts or removes nearly all of the main solid within reach, so the amounts may depend on that assumed depth", "650 °C": "self-limited growth; a dose converts or removes nearly all of the main solid within reach, so the amounts may depend on that assumed depth"}, "°C": [100, 150, 200, 250, 300, 350, 400], "Ni in a cycle": [0.011, 0, 0.026, 0.22, 3.6, 6.2, 6.7], "Si in a cycle": [0, 0, 0.018, 0.13, 3.7, 6.5, 8.5], "Ni from the precursor alone, with no sink for its carbon": [0, 0.019, 0, 0, 0, 0, 0], "Ni from the precursor alone, if its residues can form solids, and its carbon graphite, with no barrier": [0, 0.019, 0, 0, 0, 0, 0], "still_changing_in_the_last_cycle": "125 and 250 °C", "C left in broken ligands by its first dose": [9.6, 5.9, 20, 34, 30, 26, 24], "at_225_°C_where_the_cycles_give_no_growth": {"left_on_each_nm2": {"cyclo[CCHCHCHCH]*": 3.7, "cyclo[CH(Si)CHCHCHCH]*": 2.7, "CH3*": 0.46}}}, "r²SCAN+rVV10": {"outcomes": {"50 to 200 °C": "no growth of NiSi2", "225 to 250 °C": "self-limited growth, off the film's composition, with solid C favoured", "275 to 350 °C": "self-limited growth, with solid C favoured; a dose converts or removes nearly all of the main solid within reach, so the amounts may depend on that assumed depth", "375 °C": "self-limited growth, with solid C favoured", "400 to 500 °C": "self-limited growth, with solid SiC favoured", "525 to 650 °C": "self-limited growth, with solid C favoured"}, "°C": [100, 150, 200, 250, 300, 350, 400], "Ni in a cycle": [0, 0.03, 0.083, 1.8, 4.2, 6.9, 7.7], "Si in a cycle": [0, 0.015, 0.067, 1.4, 7.8, 14, 15], "Ni from the precursor alone, with no sink for its carbon": [0.013, 0, 0, 0, 0, 0, 0], "Ni from the precursor alone, if its residues can form solids, and its carbon graphite, with no barrier": [0.013, 0, 0, 0, 0, 0, 0], "still_changing_in_the_last_cycle": "225 and 500 to 550 °C", "C left in broken ligands by its first dose": [9.7, 14, 30, 32, 30, 28, 26], "at_200_°C_where_the_cycles_give_no_growth": {"left_on_each_nm2": {"CH3*": 4.1, "cyclo[CH(Si)CHCHCHCH]*": 2.4, "cyclo[CCHCHCHCH]*": 1.9, "SiCH3*": 0.59}, "most_limiting_step": "None was confirmed. Making CH3* → CH3(g) ten times faster both ways raises the growth a few cycles later from 0.085 to 0.16, the most of 10 tried that pile up no residue, but that gain fades. Over the last 20 of 200 more cycles the mean growth is 0.11 with that haste, and 0.11 without. No other step was followed so long."}}, "optB88-vdW": {"outcomes": {"50 to 125 °C": "no growth of NiSi2", "150 to 225 °C": "no growth of NiSi2, with solid C favoured", "250 to 350 °C": "self-limited growth, off the film's composition, with solid C favoured; a dose converts or removes nearly all of the main solid within reach, so the amounts may depend on that assumed depth", "375 to 475 °C": "self-limited growth, off the film's composition, with solid C favoured", "500 to 625 °C": "self-limited growth, with solid C favoured; a dose converts or removes nearly all of the main solid within reach, so the amounts may depend on that assumed depth", "650 °C": "self-limited growth; a dose converts or removes nearly all of the main solid within reach, so the amounts may depend on that assumed depth"}, "°C": [100, 150, 200, 250, 300, 350, 400], "Ni in a cycle": [0, 0.012, 0.022, 0.75, 3.4, 6.0, 6.3], "Si in a cycle": [0, 0, 0.012, 0.55, 3.0, 6.0, 6.5], "Ni from the precursor alone, with no sink for its carbon": [0.006, 0.017, 0.0057, 0, 0, 0.0055, 0.0097], "Ni from the precursor alone, if its residues can form solids, and its carbon graphite, with no barrier": [0.006, 0.017, 0.0057, 0, 0, 0.0055, 0.0097], "still_changing_in_the_last_cycle": "150, 225 and 500 °C", "C left in broken ligands by its first dose": [9.7, 8.8, 4.6, 24, 34, 31, 28], "at_225_°C_where_the_cycles_give_no_growth": {"left_on_each_nm2": {"cyclo[CCHCHCHCH]*": 2.8, "cyclo[CH(Si)CHCHCHCH]*": 2.2, "CH3*": 2.0, "CHCHCH*": 0.14}, "most_limiting_step": "SiH3CH3* → SiH2CH3* + H*, in the dose and purge of SiH3CH3. Its barrier on the bare face is 0.81 eV. Made ten times faster both ways, it raises the growth a few cycles later from 0.083 to 0.61, the most of 11 tried that pile up no residue. Over the last 20 of 200 more cycles the mean growth is 0.62 with that haste, and 0.048 without."}}, "RPBE": {"outcomes": {"50 to 125 °C": "no growth of NiSi2", "150 to 575 °C": "no growth of NiSi2, with solid C favoured", "600 to 650 °C": "self-limited growth, off the film's composition, with solid C favoured"}, "°C": [100, 150, 200, 250, 300, 350, 400], "Ni in a cycle": [0, 0, 0.0065, 0, 0, 0, 0], "Si in a cycle": [0, 0, 0, 0, 0, 0, 0], "Ni from the precursor alone, with no sink for its carbon": [-0.012, -0.014, -0.011, 0.0073, 0, 0, 0], "Ni from the precursor alone, if its residues can form solids, and its carbon graphite, with no barrier": [-0.012, -0.014, -0.011, 0.0073, 0, 0, 0], "still_changing_in_the_last_cycle": "150, 550 and 625 °C", "C left in broken ligands by its first dose": [2.8, 2.3, 0.52, 2.4, 5.5, 7.0, 7.5], "at_400_°C_where_the_cycles_give_no_growth": {"left_on_each_nm2": {"cyclo[CCHCHCHCH]*": 2.4, "Si*": 1.1, "Ni(cyclo[CCHCHCHCH])*": 0.87, "CHCHCH*": 0.25}, "most_limiting_step": "The face is still slowly filling with C, of which the doses remove less than they bring."}}, "rev-vdW-DF2, if every adsorbate crowds every other": {"50 to 150 °C": "no growth of NiSi2", "175 to 525 °C": "no growth of NiSi2, with solid C favoured", "550 °C": "no growth of NiSi2, with solid C favoured; the precursor by itself deposits more if its residues can form Ni3C (which is unstable to its elements at 300 °C, and so stands for an impure film)", "575 °C": "unlimited growth, off the film's composition, with solid C favoured", "600 °C": "self-limited growth, off the film's composition, with solid C favoured; a dose converts or removes nearly all of the main solid within reach, so the amounts may depend on that assumed depth", "625 °C": "self-limited growth, with solid C favoured; a dose converts or removes nearly all of the main solid within reach, so the amounts may depend on that assumed depth", "650 °C": "self-limited growth; a dose converts or removes nearly all of the main solid within reach, so the amounts may depend on that assumed depth"}}, "one_simulated_cycle": {"about": "Cycle 100 of rev-vdW-DF2's simulation at 325 °C, on each nm². Only the largest amounts are given.", "doses": [{"dose": "Ni(CH2CHCH2)Cp", "gases_given_off_less_taken_up": {"Ni(CH2CHCH2)Cp(g)": -5.4, "CH3(g)": 4.9, "CH3CHCH2(g)": 4.1, "CpH(g)": 1.4, "CH2CCH2(g)": 1.2, "C2H4(g)": 0.18, "C2H2(g)": 0.007}, "left_after_its_purge": {"cyclo[CCHCHCHCH]*": 3.8, "cyclo[CH(Si)CHCHCHCH]*": 0.2, "CH3*": 0.12}, "change_in_solids": {"NiSi(s)": -4.1, "Ni2Si(s)": 3.8, "Ni3Si2(s)": 0.66, "NiSi2(s)": -0.17}}, {"dose": "SiH3CH3", "gases_given_off_less_taken_up": {"SiH3CH3(g)": -5.5, "H2(g)": 4.4, "CpH(g)": 4.0, "C2H4(g)": 0.12, "CH3CHCH2(g)": 0.042, "CH3(g)": 0.039}, "left_after_its_purge": {"CH3*": 5.4, "Si*": 0.91}, "change_in_solids": {"NiSi(s)": 9.3, "Ni2Si(s)": -3.8, "Ni3Si2(s)": -0.66, "NiSi2(s)": 0.3}}]}, "simulated_window_up_to_400_°C": {"rev-vdW-DF2": "none", "r²SCAN+rVV10": "none", "optB88-vdW": "none", "RPBE": "none", "agreement": "No functional has one.", "rev-vdW-DF2, if every adsorbate crowds every other": "none", "self-limited growth, without the window's other conditions": {"rev-vdW-DF2": "250 to 400 °C", "r²SCAN+rVV10": "225 to 400 °C", "optB88-vdW": "250 to 400 °C", "RPBE": "none"}}}